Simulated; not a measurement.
{"formula": "BiTiNbO6", "space_group": "P1", "property": "band gap under pressure", "method": {"name": "r²SCAN, from cells of slightly less and more volume with the shape and atoms relaxed, at 0 K", "program": "dft", "known_error": "In our tests of r²SCAN on nine mostly stiff crystals without moments, the gap's dE/d ln V was on average 1.0 eV from the measured one and its dE/dP 7 meV per GPa, though a soft crystal's error per GPa can be many times that."}, "notes": ["The slopes leave out spin–orbit coupling, which can change them.", "The remaining notes are on the crystal's structure and ground state.", "With spin–orbit coupling a gap in r²SCAN is usually too narrow, so it needn't be nearer the real one than the gap without."], "caution": "Some of these results are doubtful; see the notes after them.", "structure": {"cell": {"a": 5.286, "b": 6.944, "c": 7.569, "alpha": 67.96, "beta": 69.97, "gamma": 81.75}, "sites": [["Bi", "1a", 0, 0, 0], ["Bi", "1a", 0.4645, 0.9902, 0.5027], ["Ti", "1a", 0.0103, 0.3565, 0.2367], ["Ti", "1a", 0.5243, 0.3655, 0.7208], ["Nb", "1a", 0.4336, 0.5996, 0.2819], ["Nb", "1a", 0.9295, 0.5887, 0.7968], ["O", "1a", 0.0111, 0.849, 0.7804], ["O", "1a", 0.1565, 0.6586, 0.1667], ["O", "1a", 0.1975, 0.3765, 0.9472], ["O", "1a", 0.2458, 0.5778, 0.5661], ["O", "1a", 0.2853, 0.2934, 0.3489], ["O", "1a", 0.4188, 0.1124, 0.739], ["O", "1a", 0.5664, 0.8641, 0.188], ["O", "1a", 0.6477, 0.6586, 0.6898], ["O", "1a", 0.7082, 0.4281, 0.4384], ["O", "1a", 0.7355, 0.5167, 0.0835], ["O", "1a", 0.7966, 0.2865, 0.8293], ["O", "1a", 0.8782, 0.0978, 0.3176]], "relaxed_in": "r²SCAN", "starting_structure": "a calculated one from the Materials Project"}, "values": {"gap_slope_with_pressure_meV_per_GPa": -19.2, "gap_slope_with_log_volume_eV": 2.21, "least_direct_gap_slope_with_log_volume_eV": null, "hydrostatic_bulk_modulus_GPa": 115}, "ground_state": {"method": "r²SCAN", "program": "dft", "energy_above_hull_meV_per_atom": 10, "band_gap_eV": 2.87, "band_gap_with_spin_orbit_eV": 2.64, "magnetic_order": "none"}, "notes_on_the_results": {"notes": ["With 2% less and more volume (steps of 0.02 in ln V), and the shape and atoms relaxed, the pressure changes by +2.44 and −2.17 GPa, which is a bulk modulus of 115 GPa. Each 1% of volume changes a by 0.31%, b by 0.43% and c by 0.24%, and the angles too.", "The r²SCAN gap changes by −42 meV when squeezed and by +46 meV when stretched, so dE/d ln V is 2.21 eV and dE/dP is −19.2 meV per GPa.", "The least direct gap changes by −20 meV when squeezed and by +32 meV when stretched. Those make no single slope. The squeezed side alone gives a dE/d ln V of 1.00 eV and the stretched side 1.61, and neither counts as a result.", "The remaining notes are on the crystal's structure and ground state.", "Without spin–orbit coupling, a wide gap in r²SCAN of an oxide of Bi is typically within about 10% of the measured edge of absorption."]}, "run_times": {"this_property": ["r²SCAN relaxation in a fixed cell, 11 runs (18 atoms, 175 k-points): from 50 s (4 steps) to 2.4 min (7 steps) on 16 vCPUs (AMD EPYC), summing to 14 min.", "r²SCAN single point with band energies, 3 runs (18 atoms, 45 k-points): from 17 s to 18 s (both of those: bands at 78 k-points) on 16 vCPUs (AMD EPYC), summing to 52 s.", "Together these used 4.0 vCPU-hours."]}}